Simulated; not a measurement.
{"formula": "Zr3TiZn2", "space_group": "Cmmm", "property": "relaxed structure and formation energy", "method": {"name": "r²SCAN", "program": "dft", "known_error": "On alloys and other crystals with few anions or none in our tests, it missed measured formation enthalpies by 0.05 eV per atom and volumes by 1.5% on average. Its competing phases and elements may have used any of our builds. Put on one zero, their energies agreed within 0.13 meV per atom in nine of ten, but about one magnetic run in fifty ended in another state."}, "notes": ["A learned potential took the relaxation's first steps, and DFT finished it. No distortion of lower symmetry was looked for, except any that an order of spins or orbitals brings, so the crystal may be unstable against one.", "The hull is built from a list of measured and predicted phases of these elements, in the same method. Most of those were relaxed by a learned potential and then loosely by DFT, which in a few left the potential's cell as it was.", "In our tests the cohesive energies of 22 transition metals missed by 0.4 eV per atom on average, and a compound carries its elements' errors in proportion.", "The states at the Fermi level are averaged over about 0.1 eV.", "A label such as Zr1 counts that element's sites, in the structure's order.", "The formation energy is relative to ω-Zr (lower in r²SCAN than its usual form), ω-Ti (lower in r²SCAN than its usual form) and hcp Zn.", "Our list of phases has no other structure of this formula, so none was compared.", "r²SCAN can give a metal moments that are too large, or that the real one lacks, and can choose the wrong order."], "values": {"formation_energy_eV_per_atom": -0.189, "energy_above_hull_meV_per_atom": 26, "cohesive_energy_eV_per_atom": 4.31, "band_gap_eV": 0.0, "states_at_fermi_level_per_eV_per_atom": 0.81, "unenhanced_sommerfeld_coefficient_mJ_per_K2_per_mol_of_atoms": 1.91, "density_g_per_cm3": 6.52, "volume_Å3_per_atom": 19.21, "magnetic_order": "antiferromagnetic", "kind_of_order_is_decided_in_this_method": true, "net_moment_μB_per_formula_unit": 0.0, "dimensions_of_bonding": 3, "is_polar": false, "nearest_neighbours_Å": {"Zr–Zn": 2.85, "Zr–Ti": 2.9}, "neighbours": {"Zr1": "4 Zn at 2.85 Å, 4 Ti at 2.90 Å and 6 Zr (2 at 3.37 and 4 at 3.44 Å)", "Zr2": "6 Zn (4 at 2.91 and 2 at 2.98 Å), 2 Ti at 3.01 Å and 6 Zr (2 at 3.26, 2 at 3.37 and 2 at 3.44 Å)", "Ti": "8 Zr (4 at 2.90 and 4 at 3.01 Å), 4 Zn at 3.30 Å and 2 Ti at 3.37 Å", "Zn": "8 Zr (2 at 2.85, 4 at 2.91 and 2 at 2.98 Å) and 2 Ti at 3.30 Å"}, "shortest_distances_of_other_pairs_Å": {"Zn–Zn": 3.37}, "lowest_mixture_of_other_formulas": [{"formula": "ZrZn", "space_group": "Pm-3m", "share_of_atoms": 0.667, "formation_energy_eV_per_atom": -0.322, "structure_is_from": "the Materials Project"}, {"formula": "Ti", "share_of_atoms": 0.167}, {"formula": "Zr", "share_of_atoms": 0.167}], "energy_above_that_mixture_meV_per_atom": 26}, "structure": {"cell": {"a": 4.721, "b": 14.506, "c": 3.366}, "sites": [["Zr", "2a", 0, 0, 0], ["Zr", "4i", 0, 0.3278, 0], ["Ti", "2c", 0.5, 0, 0.5], ["Zn", "4j", 0, 0.1586, 0.5]], "relaxed_in": "r²SCAN", "before_relaxation": {"source": "a calculated one from the Alexandria database", "space_group": "Cmmm", "cell": {"a": 4.867, "b": 14.876, "c": 3.181}, "sites": [["Zr", "2a", 0, 0, 0], ["Zr", "4i", 0, 0.3286, 0], ["Ti", "2c", 0.5, 0, 0.5], ["Zn", "4j", 0, 0.161, 0.5]]}}, "run_times": {"relaxation_and_ground_state": ["The learned potential PET-MAD, first guess at the structure, which DFT may not use (6 atoms): 11 s on 4 vCPUs (AMD EPYC).", "r²SCAN single point, 11 runs: from 5 s (6 atoms, 105 k-points, spin-polarised) to 41 s (6 atoms, 756 k-points, spin-polarised) on 4 vCPUs, summing to 3.0 min.", "r²SCAN single point, 9 runs (spin-polarised): from 10 s (12 atoms, 144 k-points, light settings) to 41 s (24 atoms, 192 k-points) on 16 vCPUs, summing to 3.8 min.", "r²SCAN relaxation, 5 runs (spin-polarised): from 14 s (6 atoms, 320 k-points, 4 steps) to 58 s (24 atoms, 80 k-points, 7 steps) on 16 vCPUs, summing to 2.0 min.", "r²SCAN single point with band energies (12 atoms, 384 k-points, bands at 175 k-points, spin-polarised): 52 s on 16 vCPUs (Intel Xeon).", "Together these used 2.0 vCPU-hours."]}}